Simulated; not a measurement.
{"formula": "Ir3Ge7", "space_group": "Im-3m", "property": "vacancy", "of": {"defect": "Ir vacancy", "charge": 0}, "method": {"name": "r²SCAN supercell, relaxed in a fixed cell", "program": "dft", "known_error": "In 25 pure metals the vacancy's energy was 0.3 eV from the measured one on average and up to 1.1 eV off; no alloy or metallic compound was checked, and of magnetic compounds only two oxides, whose O vacancies were 0.3 and 0.9 eV too high."}, "notes": ["It is in a supercell of 80 atoms that repeats every 12.3 Å.", "In the compound the chemical potential of Ir is at most its element's, and wherever it is lower, the vacancy costs less by as much.", "The values leave out spin–orbit coupling."], "structure": {"cell": {"a": 8.704}, "sites": [["Ir", "12e", 0.3398, 0, 0], ["Ge", "12d", 0.25, 0, 0.5], ["Ge", "16f", 0.1673, 0.1673, 0.1673]], "relaxed_in": "r²SCAN", "starting_structure": "a calculated one from the Materials Project"}, "values": {"formation_energy_with_its_atom_put_in_its_element_eV": 3.54, "the_same_with_no_atom_moved_eV": 3.87, "element_as": "fcc Ir (space group Fm-3m)", "change_of_net_moment_muB": 0.0}, "ground_state": {"method": "r²SCAN", "program": "dft", "energy_above_hull_meV_per_atom": 10, "magnetic_order": "none"}, "notes_on_the_results": {"notes": ["Relaxing moves the nearest atoms: 8 Ge by 0.10 Å inwards on average; 1 Ir by 0.09 Å inwards.", "A learned potential (PET-OMat) gave DFT its first guess, and found no other low minimum by pushing the atoms around this vacancy.", "The remaining notes are on the crystal's structure and ground state.", "Spin–orbit coupling takes the ground state's density of states at the Fermi level from 0.07 to 0.13 per eV per atom."]}, "run_times": {"this_property": ["The learned potential PET-OMat, relaxations of a supercell with a vacancy (79 atoms, 1 defect position): 24 s on 16 vCPUs (Intel Xeon).", "r²SCAN relaxation in a fixed cell (79 atoms, 16 k-points, 5 steps): 55 s on 16 vCPUs (AMD EPYC).", "r²SCAN relaxation in a fixed cell (80 atoms, 16 k-points, 5 steps): 5 s on one H100 GPU.", "r²SCAN single point, 3 runs (79 atoms): from 73 s (16 k-points) to 3.0 min (5×5×5 k-mesh) on 16 vCPUs, summing to 5.5 min.", "r²SCAN single point (79 atoms, 16 k-points, spin-polarised): 5 s on one H100 GPU.", "r²SCAN single point, 2 runs (20 atoms): 18 s (500 k-points) and 20 s (4×4×4 k-mesh) on 4 vCPUs.", "Together these used 1.9 vCPU-hours and 9 s of an H100.", "Its runs, timed or not, include those on the perfect crystal, but not any shared ones behind its element's energy."]}}